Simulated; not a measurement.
{"formula": "Ba2BiNbO6", "space_group": "R-3", "property": "electric field gradients and quadrupole couplings", "method": {"name": "r²SCAN", "program": "dft", "known_error": "In our tests on 74 crystals, 83 quadrupole couplings of various elements lay typically 10% from the measured ones, and within 25% four times in five, though small ones can be far off."}, "notes": ["The gradients are for atoms at rest. Vzz is the tensor's principal value of largest size. A coupling is the size of eQVzz/h, for the isotope's tabulated quadrupole moment Q (Stone, IAEA, INDC(NDS)-0833, 2021, and for Bi arXiv:2503.19488). The gradients are calculated with harder PAW data than usual, which can change the gradients at elements other than Bi by about a tenth.", "Spin–orbit coupling is left out, which can move the gradients at and beside Bi. In our tests it moved some heavy elements' by next to nothing, and Bi's in Bi₂Se₃ by over half.", "The remaining notes are on the crystal's structure and ground state.", "With spin–orbit coupling a gap in r²SCAN is usually too narrow, so it needn't be nearer the real one than the gap without."], "values": {"sites": {"Ba": {"Vzz_1e21_V_per_m2": 4.69, "asymmetry": 0.0, "isotope": "137Ba", "quadrupole_coupling_size_MHz": 26.7, "highest_NQR_line_MHz": 13.4}, "Bi": {"Vzz_1e21_V_per_m2": 0.62, "asymmetry": 0.0, "Vzz_axis": "along c", "isotope": "209Bi", "quadrupole_coupling_size_MHz": 6.34, "highest_NQR_line_MHz": 1.06}, "Nb": {"Vzz_1e21_V_per_m2": 0.74, "asymmetry": 0.0, "isotope": "93Nb", "quadrupole_coupling_size_MHz": 5.76, "highest_NQR_line_MHz": 0.961}, "O": {"Vzz_1e21_V_per_m2": 2.28, "asymmetry": 0.37, "isotope": "17O", "quadrupole_coupling_size_MHz": 1.41, "highest_NQR_line_MHz": 0.414}}}, "structure": {"cell": {"a": 6.095, "c": 14.709}, "sites": [["Ba", "6c", 0, 0, 0.2512], ["Bi", "3a", 0, 0, 0], ["Nb", "3b", 0, 0, 0.5], ["O", "18f", 0.0297, 0.4612, 0.2446]], "relaxed_in": "r²SCAN", "starting_structure": "a calculated one from the Materials Project"}, "ground_state": {"method": "r²SCAN", "program": "dft", "energy_above_hull_meV_per_atom": 22, "magnetic_order": "none"}, "notes_on_the_results": {"notes": ["By Löwdin's projections, Bi's p orbital along the axis of Vzz holds 0.53 electrons, and the two across it 0.53 each on average. These counts move charge from anions to cations, so they compare only between sites with like neighbours, and to about 0.03 electron. In our tests an imbalance of under 0.2 electron followed the gradient poorly.", "The remaining notes are on the crystal's structure and ground state.", "Without spin–orbit coupling, a wide gap in r²SCAN of an oxide of Bi is typically within about 10% of the measured edge of absorption."]}, "run_times": {"this_property": ["r²SCAN single point with electric field gradients (10 atoms, 6×6×6 k-mesh, 800 eV cutoff): 22 s on 4 vCPUs (AMD EPYC).", "r²SCAN single point (10 atoms, 6×6×6 k-mesh): 13 s on 4 vCPUs (AMD EPYC).", "Together these used 2.3 vCPU-minutes."]}}